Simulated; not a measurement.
{"material": "amorphous Si₉₂La₈ oxide", "family": "silicate, aluminate and oxynitride glasses", "design": {"Al": 0, "Mg": 0, "Sr": 0, "La": 8, "Y": 0, "Sc": 0, "Ta": 0, "Ti": 0, "nitrogen": 0}, "nominal_atomic_percent": {"Si": 31.08, "La": 2.7, "O": 66.22}, "method": "A learned potential (a NEP fitted to r²SCAN) cooled 16 melts of about 401 atoms from 4120 K at 7 K/ps in LAMMPS. Anions were kept from pairing in the melts, and any percentage of N in the name is of the anions. The densities and neighbours are the potential's, at 300 K, over the 16 that stayed amorphous. The mean coordination counts the anions around a cation, which lie within 3.2 Å of La and 2.1 Å of Si. The neighbours are counted in the same way. The rest are means over small cells, which the potential quenched faster. r²SCAN in the DFT code relaxed the atoms without spin, in a cell whose volume the potential had set, and HSE06 was run on the result. A gap lies between a cell's highest filled and lowest empty levels at Γ, so tail and defect states count. The formation energy is from the elements' crystals and O₂ and N₂ molecules, with no correction. The quench is many orders of magnitude faster than any real melt's, and the glass has no hydrogen or pores, so a deposited film may be denser or lighter. This composition may crystallise or unmix when it is really melted.", "check_against_measurements": {"summary": "This method's density was compared with 56 measurements on bulk silicate, aluminate and oxynitride glasses, of which 23 were new after the potential's last refit. It was 4% low on average and 11% low at worst, in the only glass with Ta, and a change between two glasses was off by 3.7% (root mean square). Only one glass had Ti, and every one with nitrogen also had Mg, Sr, Sc, Y or La. The number density is the same quantity over the known mean mass, so it has the same errors. No deposited film was compared, and nor was any gap, formation energy or coordination number.", "properties": {"density": {"bar": "met", "least_change_taken_as_resolved": "8%"}, "number density": {"bar": "met", "least_change_taken_as_resolved": "8%"}}}, "density_g_per_cm3": {"mean": 2.497, "standard_error": 0.012}, "atoms_per_nm3": {"mean": 65.123, "standard_error": 0.286}, "mean_coordination": {"mean": 4.153, "standard_error": 0.007}, "formation_energy_ev_per_atom": {"mean": -2.967, "standard_error": 0.008}, "r2scan_gap_ev": {"mean": 4.805, "standard_error": 0.157}, "hse06_gap_ev": {"mean": 6.14, "standard_error": 0.107}, "each_glass_density_g_per_cm3": [2.522, 2.475, 2.545, 2.472, 2.499, 2.453, 2.525, 2.522, 2.466, 2.464, 2.522, 2.498, 2.538, 2.357, 2.551, 2.537], "neighbours": {"La": {"O": {"number": 5.902, "distance_angstrom": 2.538}}, "Si": {"O": {"number": 4.0, "distance_angstrom": 1.625}}}, "small_cells": {"asked": 6, "relaxed": 6, "with_hse06": 6, "whose_relaxation_ended_early": 0, "with_crystalline_order": 0}, "run_times": ["a learned potential's quench at 7 K/ps in LAMMPS, 4 melts to a run, 4 runs (400 to 402 atoms): 4,200 to 4,970 s each on 4 vCPUs (AMD EPYC, Intel Xeon).", "a learned potential's quench of 6 small cells in LAMMPS (80 atoms): 212 s on 4 vCPUs (AMD EPYC).", "r²SCAN relaxation, 6 runs (80 atoms): 31 to 112 s each on 16 vCPUs (AMD EPYC, Intel Xeon).", "r²SCAN single point, 6 runs (80 atoms): 5 to 7 s each on 16 vCPUs (AMD EPYC).", "HSE06 single point, 6 runs (80 atoms): 11 to 45 s each on 16 vCPUs (AMD EPYC, Intel Xeon)."]}